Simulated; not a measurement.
{"formula": "Ba2Sr6Ag", "space_group": "Fm-3m", "property": "orbital make-up of the electronic states", "method": {"name": "r²SCAN, with Löwdin's projections of the states", "program": "our DFT code", "known_error": "In our tests on 61 crystals, our DFT code and VASP agreed within 0.05 eV on a centre and 1 point on a share nine times in ten, but another choice of orbitals often changes a share by 10 to 60% of itself, and typically moves a centre by 0.1 eV, or by 0.3 for an early metal's d and 0.7 for a metal's p."}, "notes": ["Our DFT code projects the states on free atoms' orbitals, made orthogonal by Löwdin's method, and our own script averages over energy, so counts and shares are approximate.", "The remaining notes are on the crystal's structure and ground state.", "r²SCAN can give a metal moments that are too large, or that the real one lacks, and can choose the wrong order."], "caution": "Some of these results are doubtful; see the notes after them.", "values": {"filled_shells": null, "shares_at_the_fermi_level_percent": null}, "structure": {"cell": {"a": 12.576}, "sites": [["Ba", "8c", 0.25, 0.25, 0.25], ["Sr", "24e", 0.2527, 0, 0], ["Ag", "4a", 0, 0, 0]], "relaxed_in": "r²SCAN", "starting_structure": "a calculated one from the Alexandria database"}, "ground_state": {"method": "r²SCAN", "program": "our DFT code", "energy_above_hull_meV_per_atom": 13, "magnetic_order": "ferromagnetic"}, "notes_on_the_results": {"notes": ["A run for this analysis departs from the ground state's: a moment differs by 0.32 μB. So one of the two isn't converged, or they are in different states. For that reason its figures, which follow, don't count as the crystal's values. Filled states per atom, of the shells that this analysis covers, with their centre, and in brackets their mean energies around the 10% and the 90% mark: Ba 5p, 6.0 electrons at −14.86 eV (−14.91 to −14.84); Ag 4d, 9.9 electrons at −5.29 eV (−5.37 to −5.24). Energies are from the Fermi level, and states are counted down to −12 eV, or −17 for Ba 5p. A shell may have gaps between its marks, and a little weight in a distant band can pull either one far out.", "A run for this analysis departs from the ground state's: a moment differs by 0.32 μB. So one of the two isn't converged, or they are in different states. For that reason its figures, which follow, don't count as the crystal's values. States at the Fermi level, per eV and per atom of each element: Ba 5d 1.384, Sr 4d 0.856 and Ag 4d 0.011. So the states there are 28% Ba 5d, 52% Sr 4d and 20% in other orbitals. The d shells of Ba and Sr are wide enough to take in part of their neighbours' states, so their shares can be too high. All the states, of both spins, per eV and atom: 1.093 at the Fermi level. Below it they average 0.890 over 0.3 eV and 0.815 over 1.5 eV, and above it 1.590 and 1.671. Within 1.5 eV of the Fermi level, and averaged over about 0.1 eV, that density is highest (2.37) at +0.95 eV. It is lowest (0.57) at −0.90 eV."]}, "run_times": {"this_property": ["Our DFT code, r²SCAN single point with density of states, 8 runs (9 atoms, 9×9×9 k-mesh for the density of states, spin-polarised): from 89 s (5×5×5 k-mesh) to 3.6 min (8×8×8 k-mesh) on 16 vCPUs (AMD EPYC), summing to 19 min.", "Of these, the runs added for the analysis of the shells (methods run: r²SCAN) used 2.7 vCPU-hours.", "Of these, the runs added for the analysis of the Fermi level (methods run: r²SCAN) used 2.4 vCPU-hours.", "A calculation may also rest on runs that weren't added for it."]}}